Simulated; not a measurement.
{"formula": "HgCd4Se5", "space_group": "R3m", "property": "shifts of the vibrations at Γ with pressure", "method": {"name": "harmonic modes at Γ, from force constants by displacements in r²SCAN+rVV10, in cells with 2% less and more volume, with the shape and atoms relaxed", "program": "The DFT code, with our own scripts for the modes and their slopes", "known_error": "In our tests on 14 insulators without moments, half of 62 measured slopes, all under 10 cm⁻¹ per GPa, were met within 0.4, and nine in ten within 1.1."}, "notes": ["A Grüneisen parameter is −d ln ν/d ln V, and a slope is that times the frequency over the bulk modulus, both at zero pressure and 0 K.", "Under 50 cm⁻¹ neither a Grüneisen parameter nor a slope counts as a value, since a small error in the forces can change them much.", "In our tests, two codes' Grüneisen parameters differed by up to 0.15 for lines above 170 cm⁻¹, and mostly by up to 0.4 for those from 90 to 150, and none under 90 was compared. For a line near 90 cm⁻¹ that pressure softens fast, they were −5.9 and −4.4.", "Polar modes are taken at their transverse frequencies.", "The values leave out spin–orbit coupling."], "caution": "Some of these results are doubtful; see the notes after them.", "values": {"highest_mode_slope_cm-1_per_GPa": 4.8, "highest_mode_gruneisen_parameter": 1.3, "least_gruneisen_parameter_of_modes_from_50_cm-1": 0.7, "modes": [{"frequency_cm-1": 18, "symmetry": "E", "allowed_in": "Raman and infrared", "gruneisen_parameter": null, "slope_cm-1_per_GPa": null, "kinetic_energy_and_motion": "Hg 55%, Se 26%, Cd 19%"}, {"frequency_cm-1": 23, "symmetry": "E", "allowed_in": "Raman and infrared", "gruneisen_parameter": null, "slope_cm-1_per_GPa": null, "kinetic_energy_and_motion": "Cd 61%, Se 38%"}, {"frequency_cm-1": 27, "symmetry": "E", "allowed_in": "Raman and infrared", "gruneisen_parameter": null, "slope_cm-1_per_GPa": null, "kinetic_energy_and_motion": "Cd 61%, Se 35%"}, {"frequency_cm-1": 31, "symmetry": "E", "allowed_in": "Raman and infrared", "gruneisen_parameter": null, "slope_cm-1_per_GPa": null, "kinetic_energy_and_motion": "Cd 65%, Se 35%"}, {"frequency_cm-1": 61, "symmetry": "A1", "allowed_in": "Raman and infrared", "gruneisen_parameter": 1.0, "slope_cm-1_per_GPa": 1.2, "kinetic_energy_and_motion": "Hg 44%, Cd 29%, Se 27%"}, {"frequency_cm-1": 70, "symmetry": "A1", "allowed_in": "Raman and infrared", "gruneisen_parameter": 1.1, "slope_cm-1_per_GPa": 1.4, "kinetic_energy_and_motion": "Cd 64%, Se 36%"}, {"frequency_cm-1": 103, "symmetry": "A1", "allowed_in": "Raman and infrared", "gruneisen_parameter": 0.8, "slope_cm-1_per_GPa": 1.6, "kinetic_energy_and_motion": "Cd 55%, Hg 25%, Se 20%"}, {"frequency_cm-1": 116, "symmetry": "A1", "allowed_in": "Raman and infrared", "gruneisen_parameter": 0.7, "slope_cm-1_per_GPa": 1.5, "kinetic_energy_and_motion": "Cd 79%, Se 21%"}, {"frequency_cm-1": 137, "symmetry": "E", "allowed_in": "Raman and infrared", "gruneisen_parameter": 2.2, "slope_cm-1_per_GPa": 5.5, "kinetic_energy_and_motion": "Se 77%, Hg 21%; stretches Hg–Se"}, {"frequency_cm-1": 158, "symmetry": "A1", "allowed_in": "Raman and infrared", "gruneisen_parameter": 1.8, "slope_cm-1_per_GPa": 5.3, "kinetic_energy_and_motion": "Se 65%, Cd 30%; stretches Cd–Se"}, {"frequency_cm-1": 168, "symmetry": "E", "allowed_in": "Raman and infrared", "gruneisen_parameter": 1.8, "slope_cm-1_per_GPa": 5.7, "kinetic_energy_and_motion": "Se 60%, Cd 40%; stretches Cd–Se"}, {"frequency_cm-1": 171, "symmetry": "E", "allowed_in": "Raman and infrared", "gruneisen_parameter": 1.87, "slope_cm-1_per_GPa": 5.9, "kinetic_energy_and_motion": "Se 62%, Cd 38%; stretches Cd–Se"}, {"frequency_cm-1": 174, "symmetry": "E", "allowed_in": "Raman and infrared", "gruneisen_parameter": 1.9, "slope_cm-1_per_GPa": 6.1, "kinetic_energy_and_motion": "Se 64%, Cd 36%; stretches Cd–Se"}, {"frequency_cm-1": 175, "symmetry": "E", "allowed_in": "Raman and infrared", "gruneisen_parameter": 1.92, "slope_cm-1_per_GPa": 6.2, "kinetic_energy_and_motion": "Se 65%, Cd 35%; stretches Cd–Se"}, {"frequency_cm-1": 184, "symmetry": "A1", "allowed_in": "Raman and infrared", "gruneisen_parameter": 1.51, "slope_cm-1_per_GPa": 5.2, "kinetic_energy_and_motion": "Se 82%"}, {"frequency_cm-1": 190, "symmetry": "A1", "allowed_in": "Raman and infrared", "gruneisen_parameter": 1.57, "slope_cm-1_per_GPa": 5.5, "kinetic_energy_and_motion": "Se 79%, Cd 21%; stretches Cd–Se"}, {"frequency_cm-1": 195, "symmetry": "A1", "allowed_in": "Raman and infrared", "gruneisen_parameter": 1.38, "slope_cm-1_per_GPa": 5.0, "kinetic_energy_and_motion": "Se 67%, Cd 32%; stretches Cd–Se"}, {"frequency_cm-1": 199, "symmetry": "A1", "allowed_in": "Raman and infrared", "gruneisen_parameter": 1.3, "slope_cm-1_per_GPa": 4.8, "kinetic_energy_and_motion": "Se 64%, Cd 36%; stretches Cd–Se"}], "bulk_modulus_GPa": 54, "percent_change_of_axes_for_1_percent_of_volume": {"a": 0.33, "c": 0.33}}, "structure": {"cell": {"a": 4.322, "c": 52.879}, "sites": [["Hg", "3a", 0, 0, 0], ["Cd", "3a", 0, 0, 0.1997], ["Cd", "3a", 0, 0, 0.4], ["Cd", "3a", 0, 0, 0.5995], ["Cd", "3a", 0, 0, 0.7999], ["Se", "3a", 0, 0, 0.0503], ["Se", "3a", 0, 0, 0.2497], ["Se", "3a", 0, 0, 0.45], ["Se", "3a", 0, 0, 0.6494], ["Se", "3a", 0, 0, 0.8499]], "relaxed_in": "r²SCAN+rVV10", "starting_structure": "a calculated one from the Alexandria database"}, "ground_state": {"method": "r²SCAN+rVV10", "program": "dft", "energy_above_hull_meV_per_atom": 7, "magnetic_order": "none"}, "notes_on_the_results": {"notes": ["The lowest frequency is too near zero to tell whether the crystal would distort, since for such a vibration a real one under 20 cm⁻¹ can't be told from an imaginary one.", "A separate calculation of its harmonic spectrum, by frozen waves, found no imaginary mode at its own wavevectors.", "The remaining notes are on the crystal's structure and ground state.", "In r²SCAN+rVV10, a gap as narrow as this crystal's is often half the real one, or less."]}, "run_times": {"this_property": ["r²SCAN+rVV10 relaxation in a fixed cell, 5 runs (10 atoms, 169 k-points): from 8 s (1 step) to 19 s (4 steps) on 16 vCPUs, summing to 74 s.", "r²SCAN+rVV10 finite-difference Γ-point phonons with their ground state, 4 runs (10 atoms): from 2.1 min (169 k-points) to 7.3 min (675 k-points) on 16 vCPUs (AMD EPYC), summing to 21 min.", "Together these used 6.0 vCPU-hours."]}}